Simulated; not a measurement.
{"formula": "KBN2H6", "space_group": "P2_1", "property": "refractive index and optical absorption", "method": {"name": "r²SCAN+rVV10 by independent particles, moved to HSE06's gap, without excitons, local fields, phonons or spin–orbit coupling", "program": "dft", "known_error": "In our tests on 54 crystals with direct gaps over 1.2 eV, it missed the refractive index measured below the gap by 3% on average, while Abbe numbers were about a quarter too high, and absorption near the edge was often only half the measured."}, "notes": ["Coordinates of k are in the reciprocal axes of the conventional cell.", "The remaining notes are on the crystal's structure and ground state.", "The gap in r²SCAN+rVV10 is typically 20 to 30% too narrow, by our tests."], "caution": "The crystal's structure or ground state is in some doubt; see the notes after the results.", "values": {"refractive_index_at_long_wavelengths": 1.62, "electronic_permittivity": 2.61, "refractive_index_at_589_nm": 1.63, "refractive_index_at_589_nm_by_polarisation": {"at 7° from c": 1.61, "nearly perpendicular to the bc plane": 1.65, "along b": 1.65}, "birefringence_at_long_wavelengths": 0.034, "birefringence_at_589_nm": 0.037, "abbe_number": 50, "onset_of_direct_absorption_at_1_per_μm_eV": 6.04, "onset_above_band_gap_eV": 0.05, "onset_of_direct_absorption_at_10_per_μm_eV": 6.51, "direct_absorption_at_589_nm_per_μm": 0, "efficiency_of_an_ideal_solar_cell_0.5_μm_thick_by_direct_absorption_percent": 0.0}, "structure": {"cell": {"a": 5.607, "b": 6.34, "c": 5.451, "beta": 109.53}, "sites": [["K", "2a", 0.23, 0, 0.1297], ["B", "2a", 0.3913, 0.5028, 0.2089], ["N", "2a", 0.0598, 0.6345, 0.3695], ["N", "2a", 0.1866, 0.446, 0.3259], ["H", "2a", 0.1036, 0.0911, 0.6015], ["H", "2a", 0.1679, 0.7065, 0.5377], ["H", "2a", 0.26, 0.3681, 0.4984], ["H", "2a", 0.2959, 0.5616, -0.0193], ["H", "2a", 0.4743, 0.8484, 0.7847], ["H", "2a", 0.4688, 0.1484, 0.6714]], "relaxed_in": "r²SCAN+rVV10", "starting_structure": "a calculated one from the Materials Cloud three-dimensional crystals database, as copied in the data set Massive Atomic Diversity"}, "ground_state": {"method": "r²SCAN+rVV10", "program": "dft", "energy_above_hull_meV_per_atom": 211, "magnetic_order": "none"}, "notes_on_the_results": {"notes": ["Every transition is moved up by 1.00 eV, which makes the least direct gap 6.00 eV, as in HSE06. That is also its band gap, to within 0.02 eV.", "The transition across r²SCAN+rVV10's least direct gap, at a point near k = (0.25, 0.01, −0.19), is weak: its Kane energy 2|p|²/m is 0.27 eV, as a mean over polarisations. The first transition at that point whose mean Kane energy is 1 eV or more lies 1.95 eV higher.", "Some polarisation reaches 1 per μm at 6.00 eV, and at 6.40 eV all of them do, a spread of 0.39 eV. The first polarisation lies nearly perpendicular to the bc plane and the last at 6° from c, 80° apart.", "Up to 13 eV, the mean ε₂, smoothed by 0.1 eV, has peaks of 1.3 at 6.9 eV, 1.6 at 7.9 eV, 3.0 at 9.8 eV and 3.5 at 10.7 eV.", "The onsets share the error of HSE06's gap. In our tests on crystals other than halides to which it gave 4 to 6 eV, HSE06 missed 14 measured band gaps by 0.4 eV on average, nearly always too narrow, and 28 edges of absorption by as much, either way.", "The remaining notes are on the crystal's structure and ground state.", "The crystal's relaxation moved far from the starting structure.", "The crystal's strongest bonds, judged by their lengths, formed layers before its relaxation, and now form a three-dimensional network."]}, "run_times": {"this_property": ["HSE06 single point with band energies (20 atoms, 36 k-points, bands at 8 k-points): 13 s on 16 vCPUs (AMD EPYC).", "r²SCAN+rVV10 single point with independent-particle optics (20 atoms, 96 k-points, 75 bands, k·p interpolation between the k-points): 39 s on 4 vCPUs (AMD EPYC).", "r²SCAN+rVV10 single point with independent-particle optics (20 atoms, 96 k-points, 1 k-point for the optics, 33 empty bands): 23 s on 4 vCPUs (AMD EPYC).", "Together these used 7.6 vCPU-minutes."]}}